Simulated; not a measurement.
{"formula": "RbGaS2", "space_group": "C2/c", "property": "phonon spectrum", "method": {"name": "harmonic phonons by finite displacements in r²SCAN+rVV10", "program": "The DFT code for the forces and phonopy 4.13 for the interpolation, with our own scripts for the force constants and sums", "known_error": "In our tests of r²SCAN on insulators without moments, the highest optical frequency at Γ, without any longitudinal shift, was typically 1.3% from the measured one (91 crystals) and the entropy at 298 K 1.2% (62), with nine in ten within about 6 and 4%, but one soft polar mode was 30% too low."}, "notes": ["The force constants are from frozen waves at 6 distinct wavevectors, on a superlattice that is at least 14 Å across.", "The LO–TO splitting is from Born charges and ε∞ found by perturbation theory with r²SCAN.", "The optical frequencies at Γ are without the shift of the longitudinal modes.", "The sums over the modes are given whether or not the crystal survives to each temperature, and leave out anharmonicity and thermal expansion.", "An instability between the calculated wavevectors could be missed, as could a weak one to a uniform strain.", "The Debye temperature is that of a Debye spectrum with the same mean frequency, and can lie far from the usual one, which rests on the sound waves.", "The dispersion's lines are in the reciprocal axes of the conventional cell, and run from Γ up to the wave that doubles the primitive cell. A point with * is interpolated, which is least sure for the lowest branches, and can make a real mode imaginary. At ζ = 0 the longitudinal modes have their shift for that direction. Only the lowest and the highest modes are listed, and … stands for the rest.", "Wavevectors q are in the reciprocal axes of the conventional cell.", "The remaining notes are on the crystal's structure and ground state.", "The gap in r²SCAN+rVV10 is typically 20 to 30% too narrow, by our tests."], "caution": "The crystal's structure or ground state is in some doubt; see the notes after the results.", "structure": {"cell": {"a": 10.458, "b": 10.457, "c": 15.39, "beta": 99.79}, "sites": [["Rb", "8f", 0.0366, 0.1872, 0.394], ["Rb", "8f", 0.2142, 0.4381, 0.106], ["Ga", "8f", 0.1029, 0.1891, 0.6673], ["Ga", "8f", 0.1441, 0.436, 0.833], ["S", "4e", 0, 0.4325, 0.25], ["S", "4e", 0, 0.9425, 0.25], ["S", "8f", 0.0433, 0.3126, 0.9248], ["S", "8f", 0.2072, 0.0628, 0.5785], ["S", "8f", 0.2449, 0.1876, 0.2496]], "relaxed_in": "r²SCAN+rVV10", "starting_structure": "a measured one from the Crystallography Open Database"}, "values": {"has_imaginary_modes": false, "highest_frequency_cm-1": 398, "optical_frequencies_at_gamma_cm-1": [37, 37, 51, 51, 52, 52, 54, 54, 59, 59, 64, 64, 65, 65, 72, 75, 77, 78, 79, 80, 80, 84, 85, 85, 86, 94, 94, 96, 96, 97, 97, 97, 105, 107, 107, 108, 108, 117, 117, 128, 133, 133, 134, 134, 136, 136, 137, 137, 138, 146, 146, 155, 156, 190, 190, 194, 194, 194, 194, 210, 217, 307, 307, 308, 308, 309, 309, 309, 309, 320, 328, 328, 328, 328, 329, 330, 331, 343, 343, 346, 346, 346, 346, 347, 347, 360, 366, 368, 368, 368, 368, 377, 395], "highest_longitudinal_frequency_at_gamma_cm-1": 398, "frequencies_at_zone_boundary_cm-1": {"q = (0, 0, 1/2)": [17, 17, 30, 30, 44, 44, 51, 51, 52, 52, 55, 55, 59, 59, 63, 63, 68, 68, 76, 76, 77, 77, 80, 80, 84, 84, 86, 86, 94, 94, 97, 97, 97, 97, 107, 107, 108, 108, 111, 111, 117, 117, 132, 132, 133, 133, 134, 134, 137, 137, 137, 137, 146, 146, 157, 157, 190, 190, 194, 194, 194, 194, 217, 217, 307, 307, 308, 308, 309, 309, 309, 309, 328, 328, 328, 328, 329, 329, 333, 333, 343, 343, 346, 346, 346, 346, 347, 347, 363, 363, 368, 368, 368, 368, 397, 397], "q = (1/2, 1/2, 0)": [39, 40, 48, 48, 48, 49, 50, 51, 52, 52, 57, 58, 64, 66, 67, 68, 76, 77, 79, 79, 80, 80, 81, 82, 82, 85, 85, 86, 86, 86, 90, 90, 98, 99, 108, 108, 120, 120, 122, 123, 126, 126, 127, 128, 130, 131, 132, 132, 139, 140, 141, 143, 154, 154, 160, 161, 177, 177, 187, 187, 200, 201, 204, 207, 297, 300, 308, 308, 308, 308, 314, 315, 323, 323, 326, 327, 339, 339, 341, 341, 346, 346, 346, 346, 348, 350, 351, 353, 359, 359, 367, 367, 374, 376, 385, 392], "q = (1/2, 1/2, 1/2)": [40, 40, 46, 46, 47, 48, 48, 50, 52, 52, 59, 59, 65, 66, 67, 67, 78, 78, 80, 80, 81, 81, 81, 82, 82, 85, 85, 86, 87, 87, 90, 90, 95, 95, 108, 108, 121, 121, 122, 123, 125, 126, 126, 128, 130, 130, 132, 132, 138, 139, 142, 144, 154, 154, 160, 161, 177, 177, 187, 187, 200, 200, 204, 207, 297, 300, 308, 308, 308, 308, 314, 315, 323, 323, 326, 327, 339, 339, 341, 342, 344, 345, 346, 346, 349, 350, 350, 353, 359, 359, 367, 367, 374, 375, 386, 392], "q = (1, 0, 0)": [46, 46, 50, 50, 50, 50, 62, 62, 62, 62, 69, 70, 70, 71, 72, 72, 75, 75, 76, 76, 76, 79, 80, 81, 83, 84, 84, 86, 87, 87, 93, 93, 113, 113, 115, 115, 118, 118, 121, 122, 124, 124, 127, 127, 130, 131, 137, 137, 138, 138, 159, 159, 160, 160, 160, 161, 162, 162, 192, 193, 193, 194, 196, 196, 297, 297, 298, 298, 307, 307, 321, 321, 329, 329, 332, 332, 332, 332, 334, 334, 344, 345, 345, 345, 353, 353, 360, 360, 365, 365, 369, 369, 379, 379, 381, 381], "q = (1, 0, 1/2)": [46, 46, 50, 50, 50, 50, 61, 61, 63, 63, 70, 70, 71, 71, 72, 72, 74, 74, 76, 76, 77, 77, 80, 80, 82, 82, 86, 86, 86, 86, 94, 94, 114, 114, 114, 114, 119, 119, 121, 121, 125, 125, 126, 126, 130, 130, 137, 137, 138, 138, 159, 159, 160, 160, 160, 160, 162, 162, 193, 193, 193, 193, 196, 196, 298, 298, 298, 298, 307, 307, 321, 321, 329, 329, 332, 332, 332, 332, 334, 334, 345, 345, 345, 345, 354, 354, 360, 360, 364, 364, 370, 370, 380, 380, 380, 380]}, "dispersion_cm-1": {"(ζ, 0, 0)": {"ζ = 0": [0, 0, 0, 37, 37, 51, 52, 52, 52, 54, 58, 59, 59, 64, 64, 65, 67, 72, 75, 77, 79, "…", 366, 368, 368, 368, 376, 386, 395], "ζ = 1/2*": [27, 38, 48, 49, 51, 51, 51, 54, 54, 58, 60, 60, 62, 62, 68, "…", 371, 377, 377, 383, 384], "ζ = 1": [46, 46, 50, 50, 50, 50, 62, 62, 62, 62, 69, 70, 70, 71, 71, 72, 75, 75, "…", 365, 369, 369, 379, 379, 381, 381]}, "(0, ζ, 0)": {"ζ = 0": [0, 0, 0, 37, 37, 51, 52, 52, 52, 54, 58, 59, 59, 64, 64, 65, 68, 72, 75, 77, 77, "…", 366, 368, 368, 368, 377, 386, 395], "ζ = 1/2*": [29, 38, 48, 50, 50, 51, 52, 53, 56, 57, 60, 61, 62, 62, 68, "…", 372, 377, 377, 383, 384], "ζ = 1": [46, 46, 50, 50, 50, 50, 62, 62, 62, 62, 69, 70, 70, 71, 71, 72, 75, 75, "…", 365, 369, 369, 379, 379, 381, 381]}, "(0, 0, ζ)": {"ζ = 0": [0, 0, 0, 37, 37, 51, 51, 52, 52, 54, 54, 59, 59, 64, 64, 65, 65, 72, 75, 77, 78, 79, "…", 360, 366, 368, 368, 368, 368, 395, 398], "ζ = 1/4*": [11, 11, 22, 34, 34, 51, 51, 52, 52, 54, 54, 59, 59, 63, 63, 63, 66, 66, 75, 77, 77, 78, 80, "…", 361, 365, 368, 368, 368, 368, 396, 398], "ζ = 1/2": [17, 17, 30, 30, 44, 44, 51, 51, 52, 52, 55, 55, 59, 59, 63, 63, 67, 67, 76, 76, 77, 77, 80, 80, 84, 84, 86, 86, 94, 94, "…", 346, 346, 346, 346, 347, 347, 363, 363, 368, 368, 368, 368, 397, 397]}}, "density_of_states": {"bin_width_cm-1": 20, "percent_of_modes": [0, 2, 9, 12, 12, 6, 11, 6, 2, 5, 2, 0, 0, 0, 2, 6, 9, 10, 5, 2]}, "mean_frequency_cm-1": 185, "mean_frequency_by_element_cm-1": {"Rb": 75, "Ga": 186, "S": 239}, "debye_temperature_of_the_mean_frequency_K": 354, "widest_gap_cm-1": 80, "branch_groups": [{"branches": 64, "range_cm-1": [0, 217], "kinetic_energy_percent": {"Rb": 37, "S": 36, "Ga": 26}}, {"branches": 32, "range_cm-1": [297, 398], "kinetic_energy_percent": {"S": 78, "Ga": 22}}], "zero_point_energy_meV_per_atom": 34.3, "vibrational_free_energy_meV_per_atom": {"50 K": 33, "100 K": 29, "200 K": 8, "298 K": -23, "600 K": -160, "1000 K": -401}, "vibrational_entropy_J_per_K_mol_atoms": {"50 K": 5.1, "100 K": 13.3, "200 K": 25.9, "298 K": 34.6, "600 K": 51.3, "1000 K": 63.8}, "isochoric_heat_capacity_J_per_K_mol_atoms": {"50 K": 8.6, "100 K": 15.0, "200 K": 20.9, "298 K": 22.9, "600 K": 24.4, "1000 K": 24.7}, "isochoric_specific_heat_at_298_K_J_per_g_K": 0.417, "mean_on_site_force_constant_N_per_m": {"Rb": 32, "Ga": 190, "S": 131}, "rms_displacement_along_one_axis_at_298_K_Å": {"Rb": 0.146, "Ga": 0.104, "S": 0.12}, "rms_displacement_along_one_axis_at_0_K_Å": {"Rb": 0.054, "Ga": 0.044, "S": 0.056}, "rms_displacement_by_axis_at_298_K_Å": {"Rb": {"a": 0.154, "b": 0.154, "c": 0.129}, "Ga": {"a": 0.102, "b": 0.102, "c": 0.108}, "S": {"a": 0.122, "b": 0.122, "c": 0.116}}}, "ground_state": {"method": "r²SCAN+rVV10", "program": "dft", "energy_above_hull_meV_per_atom": 0, "magnetic_order": "none"}, "notes_on_the_results": {"notes": ["The zone's boundary is listed only where a wave doubles the cell. The softest mode there has 39% of its kinetic energy on Rb, 32% on Ga and 28% on S.", "The remaining notes are on the crystal's structure and ground state.", "Learned potentials relaxed some other structures of this formula and put them higher, and DFT didn't calculate them, so one may still be lower."]}, "run_times": {"this_property": ["r²SCAN+rVV10 single point, 220 runs: from 16 s (32 atoms, 32 k-points) to 1.9 min (64 atoms, 16 k-points) on 16 vCPUs, summing to 3.3 h.", "r²SCAN DFPT permittivity and Born charges with their ground state (32 atoms, 16 k-points, further k-points of its own for the field's response): 64 s on 16 vCPUs (Intel Xeon).", "phonopy, phonon spectrum and thermal properties from given force constants (32 atoms): 8 s on 4 vCPUs (AMD EPYC).", "phonopy, phonon density of states from given force constants (32 atoms): 4 s on 4 vCPUs (AMD EPYC).", "phonopy, phonon dispersion from given force constants (32 atoms): 2 s on 4 vCPUs (AMD EPYC).", "Together these used 54 vCPU-hours."]}}